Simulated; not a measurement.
{"formula": "Mg2NiPd9", "space_group": "P4/mmm", "property": "electric field gradients and quadrupole couplings", "method": {"name": "r²SCAN", "program": "our DFT code", "known_error": "In our tests on 74 crystals, none a known magnet or with a U, 83 quadrupole couplings lay typically 10% from the measured ones, but small ones can be far off, and in four salts with nearly degenerate d orbitals Fe's Mössbauer splittings were mostly 1.6 to 3 times too large."}, "notes": ["The gradients are for atoms at rest. Vzz is the tensor's principal value of largest size. A coupling is the size of eQVzz/h, for the isotope's tabulated quadrupole moment Q (Stone, IAEA, INDC(NDS)-0833, 2021). A site's number counts its element's sites in the structure's order.", "The gradient at Ni is less sure than the known error says. In our repeats of gradients over 0.3 × 10²¹ V/m² that passed our other checks, our DFT code's and VASP's sizes differed by over a quarter at 17 of 48 sites of Ni and 12 of 44 of Ir, against 4% of all others.", "The gradients are those of the magnetic state, whose order, uneven filling of the orbitals or slight distortion can give a site a gradient or an asymmetry that the structure's symmetry forbids. Where it makes a site's atoms differ, the largest is given. An NQR line leaves out the hyperfine field of that order, which would split it.", "The remaining notes are on the crystal's structure and ground state.", "r²SCAN can give a metal moments that are too large, or that the real one lacks, and can choose the wrong order."], "caution": "Some of these results are doubtful; see the notes after them.", "values": {"sites": {"Mg": {"Vzz_1e21_V_per_m2": 0.04, "asymmetry": 0.0, "Vzz_axis": "along c", "isotope": "25Mg", "quadrupole_coupling_size_MHz": 0.206, "highest_NQR_line_MHz": 0.062}, "Ni": {"Vzz_1e21_V_per_m2": 6.23, "asymmetry": 0.0, "isotope": "61Ni", "quadrupole_coupling_size_MHz": 24.4, "highest_NQR_line_MHz": 12.2}, "Pd1": {"Vzz_1e21_V_per_m2": 0.58, "asymmetry": 0.0, "isotope": "105Pd", "quadrupole_coupling_size_MHz": 9.24, "highest_NQR_line_MHz": 2.77}, "Pd2": {"Vzz_1e21_V_per_m2": -4.13, "asymmetry": 0.52, "isotope": "105Pd", "quadrupole_coupling_size_MHz": 65.9, "highest_NQR_line_MHz": 18.9}, "Pd3": {"Vzz_1e21_V_per_m2": -4.41, "asymmetry": 0.0, "isotope": "105Pd", "quadrupole_coupling_size_MHz": 70.4, "highest_NQR_line_MHz": 21.1}, "Pd4": {"Vzz_1e21_V_per_m2": -2.2, "asymmetry": 0.21, "isotope": "105Pd", "quadrupole_coupling_size_MHz": 35.1, "highest_NQR_line_MHz": 10.4}}}, "structure": {"cell": {"a": 3.895, "c": 11.694}, "sites": [["Mg", "2g", 0, 0, 0.3308], ["Ni", "1a", 0, 0, 0], ["Pd", "1c", 0.5, 0.5, 0], ["Pd", "2e", 0, 0.5, 0.5], ["Pd", "2h", 0.5, 0.5, 0.3294], ["Pd", "4i", 0, 0.5, 0.1589]], "relaxed_in": "r²SCAN", "starting_structure": "a calculated one from the Alexandria database"}, "ground_state": {"method": "r²SCAN", "program": "our DFT code", "energy_above_hull_meV_per_atom": 31, "magnetic_order": "ferromagnetic"}, "notes_on_the_results": {"notes": ["The gradient at Pd1, Pd2, Pd3 and Pd4 is what is left of large parts that cancel. In our repeats of gradients over 0.3 × 10²¹ V/m² that passed our other checks, our DFT code's and VASP's sizes differed by over a quarter at 3 of 36 sites of Pd and 12 of 55 of Pt.", "At Ni, Pd1, Pd2, Pd3 and Pd4, a coarser mesh of k-points may change the gradient by up to a quarter, or by 0.04 × 10²¹ V/m² where it is small."]}, "run_times": {"this_property": ["Our DFT code, r²SCAN single point with electric field gradients, 2 runs (12 atoms, spin-polarised): 34 s (486 k-points) and 43 s (1,024 k-points) on 16 vCPUs (AMD EPYC)."]}}